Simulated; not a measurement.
{"formula": "BaYGaS4", "space_group": "P2_1/m", "property": "electric field gradients and quadrupole couplings", "method": {"name": "r²SCAN+rVV10", "program": "dft", "known_error": "In our tests on 74 crystals, 83 quadrupole couplings of various elements lay typically 10% from the measured ones, and within 25% four times in five, though small ones can be far off."}, "notes": ["The gradients are for atoms at rest. Vzz is the tensor's principal value of largest size. A coupling is the size of eQVzz/h, for the isotope's tabulated quadrupole moment Q (Stone, IAEA, INDC(NDS)-0833, 2021). A site's number counts its element's sites in the structure's order.", "The remaining notes are on the crystal's structure and ground state.", "The gap in r²SCAN+rVV10 is typically 20 to 30% too narrow, by our tests."], "caution": "Some of these results are doubtful; see the notes after them.", "structure": {"cell": {"a": 6.471, "b": 6.64, "c": 8.386, "beta": 107.94}, "sites": [["Ba", "2e", 0.2484, 0.25, 0.4388], ["Y", "2e", 0.2754, 0.25, 0.946], ["Ga", "2e", 0.7292, 0.25, 0.8237], ["S", "2e", 0.924, 0.25, 0.644], ["S", "2e", 0.9484, 0.25, 0.0868], ["S", "4f", 0.4895, 0.508, 0.7811]], "relaxed_in": "r²SCAN+rVV10", "starting_structure": "a calculated one from the Alexandria database"}, "values": {"sites": {"Ba": {"Vzz_1e21_V_per_m2": -7.5, "asymmetry": 0.25, "isotope": "137Ba", "quadrupole_coupling_size_MHz": 42.8, "highest_NQR_line_MHz": 21.6}, "Y": {"Vzz_1e21_V_per_m2": -6.85, "asymmetry": 0.99}, "Ga": {"Vzz_1e21_V_per_m2": 1.86, "asymmetry": 0.66, "Vzz_axis": "along b", "isotope": "69Ga", "quadrupole_coupling_size_MHz": 7.68, "highest_NQR_line_MHz": 4.1}, "S1": {"Vzz_1e21_V_per_m2": 7.72, "asymmetry": 0.26, "isotope": "33S", "quadrupole_coupling_size_MHz": 12.9, "highest_NQR_line_MHz": 6.55}, "S2": {"Vzz_1e21_V_per_m2": 7.32, "asymmetry": 0.06, "isotope": "33S", "quadrupole_coupling_size_MHz": 12.3, "highest_NQR_line_MHz": 6.14}, "S3": {"Vzz_1e21_V_per_m2": 5.83, "asymmetry": 0.17, "isotope": "33S", "quadrupole_coupling_size_MHz": 9.78, "highest_NQR_line_MHz": 4.91}}}, "ground_state": {"method": "r²SCAN+rVV10", "program": "dft", "energy_above_hull_meV_per_atom": 58, "magnetic_order": "none"}, "notes_on_the_results": {"notes": ["By Löwdin's projections, Ga's p orbital along the axis of Vzz holds 0.60 electrons, and the two across it 0.62 each on average. These counts move charge from anions to cations, so they compare only between sites with like neighbours, and to about 0.03 electron. In our tests an imbalance of under 0.2 electron followed the gradient poorly.", "Where the asymmetry is near 1, Vzz's sign and axis say little."]}, "run_times": {"this_property": ["r²SCAN+rVV10 single point with electric field gradients (14 atoms, 120 k-points): 10 s on 16 vCPUs (AMD EPYC).", "r²SCAN+rVV10 single point (14 atoms, 120 k-points): 11 s on 16 vCPUs (AMD EPYC).", "Together these used 5.6 vCPU-minutes."]}}